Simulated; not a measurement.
{"property": "migration barrier of a dopant or an impurity", "host": "BN", "host_structure": "zinc-blende", "guest": "Zr", "defect": "interstitial Zr", "charge": 2, "unpaired_electrons": 0, "choice_of_charge": "A rough first look in r²SCAN tried the charges +4, +3 and +2. This one was taken as the lowest of those over part of the gap. It needn't be the stable one at a given Fermi level.", "definition": "The highest point of the lowest path that was found on which the guest can travel without end in at least one direction, counted from the defect's lowest form (a form is a relaxed local minimum), at a fixed charge and spin. As for diffusion in equilibrium, the path needn't pass through that form, though a guest that starts there has to get out of it first. The guest may take a host atom's site while that atom stays beside it (within 3.3 Å for the lowest form, unless the path has a lower one, and about 4.7 Å on the way, or 0.3 Å more in the larger cell). It leaves out the energy to form the defect, and any trapping at others.", "method": "Plane-wave PAW DFT in our DFT code, on the host's r²SCAN lattice, with the supercell fixed and all atoms free. Forms were relaxed from many starts and joined by climbing-image elastic bands, in r²SCAN at 420 eV, in 128 sites with one mean-value k-point. The search then went on from its low forms and hops in 432 sites with the Γ point. In all it took 134 relaxations and 119 bands in r²SCAN. r²SCAN's barrier is from single points on the deciding structures, at 520 eV with one mean-value k-point. HSE06's adds to each of those the change from r²SCAN to HSE06 in the 128-site cell, where both relaxed the forms and the bands. HSE06 had no search of its own. The barrier has no spin polarisation. Single points at 420 eV, with the searches' k-points, then tested the lowest form and the highest saddle against r²SCAN's triplet and, if that lay under 2.5 eV above, against a start with opposite spins. Warnings about magnetism can come from those. A charged cell has a uniform background, and no correction, which would nearly cancel in a barrier. There is no zero-point, thermal, spin–orbit or added dispersion term.", "known_errors": "Against measured barriers of interstitials, r²SCAN missed 13 in covalent semiconductors, mostly silicon, by 0.11 eV on average (at worst 0.75 too low); 5 of H, Li and He in TiO₂, SnO₂ and In₂O₃ by 0.42 eV on average (at worst 1.15 too low); and 10 loosely measured ones, most in nitrides, by 0.43 eV on average (at worst 1.15 too low). HSE06 did about as well. None was of a halogen or in HfO₂, ZrO₂ or Al₂O₃, and a measured barrier can include trapping or be along a harder direction. The search can miss a lower form or path. A second one, with other random starts and twice the effort, moved 3 of 97 barriers by over 0.1 eV. VASP, on the same structures, came within 0.02 eV of 18 r²SCAN barriers of closed-shell defects in hosts with a gap, on average, and 0.11 at worst.", "migration_barrier_eV": {"r2SCAN": 3.68, "HSE06": 3.7}, "r2SCAN_barrier_is_for_travel": "in all three dimensions", "directions": {"about": "These are r²SCAN's as relaxed, and those by extent count from form A. Directions and planes are in the conventional cell, and stand for their equivalents, which together may span more dimensions than one path does. All but the lowest had a lighter search, and so are upper bounds.", "r2SCAN_barriers_by_extent_of_travel_eV": {"in all three dimensions": 3.69}, "if_it_never_rests_on_a_host_site": {"r2SCAN_barrier_eV": 1.6, "from_a_form_whose_r2SCAN_energy_is_eV": 2.09, "which_is": "Zr 0.6 Å from a site of B, with a displaced B atom 2.0 Å from it. Nearest to the guest are 3 N at 1.87 to 1.98 Å, 1 B at 1.98 Å, 3 B at 2.23 to 2.29 Å and 1 N at 2.30 Å."}}, "path": {"about": "Structures and energies here are r²SCAN's as relaxed, before the final single points, and energies count from form A. A letter stands for all of a form's copies by symmetry, and a hop may be taken either way. Up to five of the lowest forms are listed, with those on the path. Other atoms than those named may lie well off their sites.", "forms": {"A": {"r2SCAN_energy_eV": 0.0, "is": "Zr on a site of B, with a displaced B atom 2.5 Å from it. Nearest to the guest are 4 N at 1.92 to 1.95 Å."}, "B": {"r2SCAN_energy_eV": 0.71, "is": "Zr on a site of B, with a displaced B atom 2.3 Å from it. Nearest to the guest are 4 N at 1.91 to 2.05 Å and 1 B at 2.28 Å."}, "C": {"r2SCAN_energy_eV": 1.35, "is": "Zr 0.4 Å from a site of B, with a displaced B atom 2.2 Å from it. Nearest to the guest are 3 N at 1.89 to 1.92 Å, 1 N at 2.16 Å and 1 B at 2.17 Å."}, "D": {"r2SCAN_energy_eV": 1.46, "is": "Zr on a site of B, with a displaced B atom 2.1 Å from it. Nearest to the guest are 4 N at 1.91 to 2.07 Å and 1 B at 2.08 Å."}, "E": {"r2SCAN_energy_eV": 1.47, "is": "Zr 0.5 Å from a site of B, with a displaced B atom 2.5 Å from it. Nearest to the guest are 4 N at 1.87 to 2.04 Å and 2 B at 2.33 to 2.34 Å."}, "F": {"r2SCAN_energy_eV": 2.5, "is": "Zr 1.0 Å from a site of N. Nearest to the guest are 1 N at 1.73 Å, 2 B at 1.91 Å and 4 N at 2.13 Å."}}, "hops": [{"hop": 1, "between": ["F", "A"], "largest_moves": "B by 1.9 Å and Zr by 1.4 Å", "r2SCAN_energies_along_it_eV": [2.5, 3.69, 2.33, 2.3, 1.36, 0.93, 0.55, 0.0], "is_the_highest": true}, {"hop": 2, "between": ["A", "D"], "largest_moves": "B by 2.1 Å", "r2SCAN_energies_along_it_eV": [0.0, 0.52, 0.73, 0.89, 1.63, 1.59, 2.07, 1.46]}, {"hop": 3, "between": ["A", "A"], "largest_moves": "B by 1.5 Å", "r2SCAN_energies_along_it_eV": [0.0, 0.42, 0.67, 0.79, 0.58, 0.0]}], "a_sequence_of_hops_that_repeats": [1, 1, 2, 2, 3], "at_the_highest_saddle": "Nearest to the guest are 1 N at 1.78 Å, 2 B at 2.00 Å and 4 N at 2.02 to 2.22 Å."}, "r2SCAN_as_relaxed_by_sites_in_the_supercell_eV": {"128": 3.62, "432": 3.69, "128, for the larger cell's form and saddle": 3.66}, "structures": {"about": "The cells are the host's r²SCAN ones. The atoms are those within 4.5 Å of the guest, in Å from it, as r²SCAN relaxed them. The saddle needn't lie beside the lowest form.", "space_group": "F-43m (216)", "conventional_cell_ang": [[3.61, 0.0, 0.0], [0.0, 3.61, 0.0], [0.0, 0.0, 3.61]], "supercell_ang": [[0.0, 10.829, 10.829], [10.829, 0.0, 10.829], [10.829, 10.829, 0.0]], "lowest_form": ["Zr 0.00 0.00 0.00", "N -1.00 1.19 1.13", "N 1.19 -1.00 1.13", "N 1.15 1.15 -1.08", "N -0.87 -0.87 -1.52", "B -1.67 -1.67 0.70", "B -1.67 -1.67 -0.77", "B -1.76 1.98 0.04", "B 1.98 -1.76 0.04", "B 0.19 -1.77 1.99", "B -1.77 0.19 1.99", "B -1.76 0.17 -2.04", "B 0.17 -1.76 -2.04", "B 0.12 1.98 -1.87", "B 1.98 0.12 -1.87", "B 1.97 0.09 1.89", "B 0.09 1.97 1.89", "B 1.95 1.95 -0.01", "N -2.58 0.97 -0.89", "N 0.97 -2.58 -0.89", "N -0.78 -0.78 2.79", "N -0.76 -2.68 1.13", "N -2.68 -0.76 1.13", "N -0.80 2.81 -0.89", "N 2.81 -0.80 -0.89", "N 1.00 1.00 2.74", "N -0.80 1.07 -2.79", "N 1.07 -0.80 -2.79", "N 1.00 2.81 0.91", "N 2.81 1.00 0.91", "B 0.11 -3.52 0.03", "B -3.52 0.11 0.03", "B 0.12 0.12 -3.67", "B 0.12 0.12 3.67", "B 0.10 3.72 0.01", "B 3.72 0.10 0.01", "N -2.65 -2.65 -1.06", "N -2.69 -0.78 -2.83", "N -0.78 -2.69 -2.83", "N -2.65 2.85 0.92", "N 2.85 -2.65 0.92", "N 1.04 -2.66 2.82", "N -2.66 1.04 2.82", "N -0.80 2.86 2.77", "N 2.86 -0.80 2.77", "N 1.01 2.85 -2.74", "N 2.85 1.01 -2.74", "N 2.84 2.84 -0.90", "B -3.58 -1.68 -1.90", "B -1.68 -3.58 -1.90", "B -3.52 1.92 -1.81", "B 1.92 -3.52 -1.81", "B -1.71 -1.71 3.68", "B -1.71 -3.58 1.94", "B -3.58 -1.71 1.94", "B -1.72 -1.72 -3.69", "B 1.93 -3.53 1.84", "B -3.53 1.93 1.84", "B -1.71 3.72 -1.80", "B 3.72 -1.71 -1.80", "B -1.71 1.95 -3.66", "B 1.95 -1.71 -3.66", "B -1.71 1.94 3.68", "B 1.94 -1.71 3.68"], "highest_saddle": ["Zr 0.00 0.00 0.00", "N -1.76 0.17 0.23", "B -0.02 -1.73 -0.99", "B -0.03 1.41 1.42", "N 0.87 0.35 -1.79", "N 0.68 -1.96 0.23", "N 0.72 0.21 2.08", "N 0.72 2.08 0.24", "B 1.73 1.16 -0.81", "B 1.74 -0.68 1.25", "N 2.50 0.17 0.21", "B -2.25 1.10 -0.71", "B -2.25 -0.77 1.15", "N -1.25 -1.79 -1.64", "N -1.14 1.95 -1.56", "B -0.21 1.12 -2.54", "N -1.15 -1.64 2.00", "B -0.28 -2.67 1.18", "B -0.25 2.91 -0.69", "B -0.26 -0.75 2.95", "B 1.62 -0.71 -2.55", "N -1.16 2.03 2.08", "B 1.68 -2.67 -0.69", "B -2.08 -0.72 -2.51", "N 2.48 -1.65 -1.59", "N -3.03 0.16 -1.65", "B -2.15 -2.64 -0.66", "N -3.05 -1.72 0.22", "B 3.41 -0.75 -0.70", "B 1.63 2.95 1.14", "N -1.13 0.16 -3.38", "B 1.63 1.12 2.99", "N 2.49 -1.65 2.04", "N 2.55 2.05 -1.62", "N -3.04 2.04 0.22", "N -3.04 0.16 2.09", "N -1.19 -3.51 0.24", "B -0.26 -2.63 -2.63", "B -2.08 2.90 1.11", "B -2.08 1.06 2.95", "B 3.41 1.10 1.14", "N 2.50 2.00 2.04", "N 0.66 -1.64 -3.41", "N 0.66 -3.47 -1.62", "N -1.15 3.79 0.22", "N -1.15 0.17 3.82", "N 0.67 2.02 -3.44", "B -3.91 -0.76 -0.70", "N 0.65 -3.50 2.06", "N 0.66 3.79 -1.59", "B 1.57 2.91 -2.52", "B -0.24 2.94 2.98", "B 1.55 -2.56 2.95", "B -3.90 1.08 1.14", "N 0.65 -1.64 3.82", "N 2.52 0.17 -3.44", "N 2.51 -3.50 0.22", "B -2.06 2.87 -2.49", "N 0.67 3.81 2.04", "B -0.25 -0.73 -4.31", "B 3.41 1.08 -2.53", "N 0.67 1.99 3.85", "B 3.40 -2.56 1.12", "B -2.07 -2.56 2.93", "B -0.27 -4.40 -0.68"]}, "warnings_in_any_run_including_those_set_aside": {"cutoff_below_recommended": "The cutoff of 420 eV is below the recommended 500 eV.", "changed_orbitals": "An atom's p, d or f electrons moved to other orbitals or atoms between two SCF runs.", "lost_moment": "An atom or the cell lost its initial magnetic moment.", "changed_spin": "The magnetic moment of an atom or the cell changed by 0.1 Bohr magnetons between two SCF runs.", "barrier_in_doubt": "The path is highest at an end point, so it has no barrier, to the accuracy of force_tolerance.", "neb_electronic_states": "The barrier may be based on energies from two different electronic states.", "neb_end_point": "The first end point is at least 0.108 eV higher than another geometry on the same side of the energy maximum, so the barrier from this end point is underestimated."}, "run_times": ["a first look at one charge, with several r²SCAN relaxations side by side, in our DFT code (129 atoms): 249 s on 16 vCPUs (AMD EPYC).", "a stretch of the search, which is many r²SCAN relaxations and elastic bands, in our DFT code, 4 runs (129 to 433 atoms): 2,352 to 6,606 s each on 16 vCPUs (AMD EPYC).", "r²SCAN single point, in our DFT code, 2 runs (129 atoms): 14 to 15 s each on 16 vCPUs (AMD EPYC).", "r²SCAN single point, at the higher cutoff and on the finer mesh, in our DFT code, 2 runs (433 atoms): 70 to 74 s each on 16 vCPUs (AMD EPYC).", "relaxations in r²SCAN and then in HSE06, in our DFT code (129 atoms): 67 s on 16 vCPUs (AMD EPYC).", "elastic bands in r²SCAN and then in HSE06, with their ends' relaxations, in our DFT code (129 atoms): 782 s on 16 vCPUs (AMD EPYC).", "HSE06 single point, in our DFT code (129 atoms): 45 s on 16 vCPUs (AMD EPYC).", "r²SCAN single points that test a closed shell against spin-polarised states, in our DFT code (433 atoms): 266 s on 16 vCPUs (AMD EPYC).", "r²SCAN and HSE06 single points that test a closed shell against spin-polarised states, in our DFT code, 2 runs (129 atoms): 153 to 160 s each on 16 vCPUs (AMD EPYC)."]}